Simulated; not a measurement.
{"formula": "MgSe", "space_group": "P6_3mc", "property": "band gap under pressure", "method": {"name": "r²SCAN+rVV10, from cells of slightly less and more volume with the shape and atoms relaxed, at 0 K", "program": "dft", "known_error": "In our tests of r²SCAN on nine mostly stiff crystals without moments, the gap's dE/d ln V was on average 1.0 eV from the measured one and its dE/dP 7 meV per GPa, though a soft crystal's error per GPa can be many times that."}, "notes": ["The remaining notes are on the crystal's structure and ground state.", "A real form can lie above another if it is made at high pressure or temperature. DFT can also misrank two forms, as r²SCAN puts rutile above anatase, and hcp Co above bcc.", "The gap in r²SCAN+rVV10 is typically 20 to 30% too narrow, by our tests."], "structure": {"cell": {"a": 4.208, "c": 6.791}, "sites": [["Mg", "2b", "1/3", "2/3", 0], ["Se", "2b", "1/3", "2/3", 0.3787]], "relaxed_in": "r²SCAN+rVV10", "starting_structure": "a calculated one from the Materials Project"}, "values": {"gap_slope_with_pressure_meV_per_GPa": 91.4, "gap_slope_with_log_volume_eV": -4.65, "least_direct_gap_slope_with_log_volume_eV": -4.65, "hydrostatic_bulk_modulus_GPa": 50.9}, "measured": ["Measured on MgSe (Fm-3m): bulk modulus 62.8 GPa (powder, energy-dispersive X-ray diffraction under pressure)."], "ground_state": {"method": "r²SCAN+rVV10", "program": "dft", "energy_above_hull_meV_per_atom": 19, "band_gap_eV": 3.33, "magnetic_order": "none"}, "notes_on_the_results": {"notes": ["With 2% less and more volume (steps of 0.02 in ln V), and the shape and atoms relaxed, the pressure changes by +1.06 and −0.98 GPa, which is a bulk modulus of 50.9 GPa. Each 1% of volume changes a by 0.33% and c by 0.34%.", "The r²SCAN+rVV10 gap changes by +94 meV when squeezed and by −93 meV when stretched, so dE/d ln V is −4.65 eV and dE/dP is 91.4 meV per GPa.", "The gap stays direct, so the least direct gap has nearly the same slope.", "The remaining notes are on the crystal's structure and ground state.", "The crystal lies 19 meV per atom above another structure of this formula, a measured one (COD 9008673) in space group Fm-3m."]}, "run_times": {"this_property": ["r²SCAN+rVV10 relaxation in a fixed cell, 5 runs (4 atoms, 486 k-points): from 19 s (2 steps) to 52 s (3 steps) on 4 vCPUs, summing to 2.6 min.", "r²SCAN+rVV10 single point with band energies, 3 runs (4 atoms, bands at 48 k-points): from 16 s to 17 s (both of those: 144 k-points) on 4 vCPUs (Intel Xeon), summing to 49 s.", "Together these used 14 vCPU-minutes."]}}